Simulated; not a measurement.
{"formula": "Ti2Co3Ir3", "space_group": "Pmmm", "property": "orbital make-up of the electronic states", "method": {"name": "r²SCAN, with Löwdin's projections of the states", "program": "our DFT code", "known_error": "In our tests on 61 crystals, our DFT code and VASP agreed within 0.05 eV on a centre and 1 point on a share nine times in ten, but another choice of orbitals often changes a share by 10 to 60% of itself, and typically moves a centre by 0.1 eV, or by 0.3 for an early metal's d and 0.7 for a metal's p."}, "notes": ["Our DFT code projects the states on free atoms' orbitals, made orthogonal by Löwdin's method, and our own script averages over energy, so counts and shares are approximate.", "A shell's centre is the mean energy of the middle 80% of its filled states, over all its element's atoms, and its marks are the means around their 10% and 90% points. Its count includes its share of the bonds, so a formally empty shell has one too.", "Energies are from the Fermi level, and states are counted down to −12 eV, or −17 for Ti 3d. A shell may have gaps between its marks, so its centre is a mean and needn't be a level. Weight in a distant band can pull a mark far out, and the centre too.", "Densities of states are of both spins, and are converged to about 5%, except beside narrow peaks and in dips. Those at the Fermi level are averaged over about 0.1 eV, so beside a steep edge they take in its tail.", "The rest of the states lies in shells that aren't named, such as most elements' outer s, or in no orbital, as between the atoms. Most metals' empty p shells aren't projected on, so their neighbours' counts and shares take in part of that weight.", "These states are calculated without spin–orbit coupling, which would split Ir 5d.", "The remaining notes are on the crystal's structure and ground state.", "r²SCAN puts the magnetic metals Cr, Fe and Co too low in energy beside many of their compounds, so one that has been made can seem unstable, most of all where that element is among its competing phases.", "r²SCAN can give a metal moments that are too large, or that the real one lacks, and can choose the wrong order."], "values": {"filled_shells": {"Ti 3d": {"electrons_per_atom": 2.9, "centre_eV": -2.59, "lower_mark_eV": -5.3, "upper_mark_eV": -0.5}, "Co 3d": {"electrons_per_atom": 7.7, "centre_eV": -2.38, "lower_mark_eV": -4.5, "upper_mark_eV": -0.7}, "Ir 5d": {"electrons_per_atom": 8.0, "centre_eV": -3.42, "lower_mark_eV": -5.5, "upper_mark_eV": -1.0}}, "states_at_the_fermi_level_per_eV_per_atom": 0.65, "mean_states_per_eV_per_atom_in_ranges_from_the_fermi_level": {"−1.5 to 0 eV": 1.16, "−0.3 to 0 eV": 0.8, "0 to 0.3 eV": 0.56, "0 to 1.5 eV": 0.65}, "shares_at_the_fermi_level_percent": {"Co 3d": 41, "Ir 5d": 30, "Ti 3d": 16, "the rest": 13}, "states_at_the_fermi_level_per_eV_per_atom_of_its_element": {"Ti 3d": 0.41, "Co 3d": 0.7, "Ir 5d": 0.52}}, "structure": {"cell": {"a": 3.728, "b": 3.839, "c": 7.375}, "sites": [["Ti", "2q", 0, 0, 0.2502], ["Co", "1b", 0.5, 0, 0], ["Co", "2t", 0.5, 0.5, 0.2471], ["Ir", "1d", 0.5, 0, 0.5], ["Ir", "1e", 0, 0.5, 0], ["Ir", "1g", 0, 0.5, 0.5]], "relaxed_in": "r²SCAN", "starting_structure": "a calculated one from the Alexandria database"}, "ground_state": {"method": "r²SCAN", "program": "our DFT code", "energy_above_hull_meV_per_atom": 82, "magnetic_order": "antiferromagnetic"}, "notes_on_the_results": {"notes": ["Within 1.5 eV of the Fermi level the density of states, per eV and atom and averaged over about 0.1 eV, is highest (1.62) at the lower end of that range. Within 1.5 eV of the Fermi level it is lowest (0.40) at +0.40 eV."]}, "run_times": {"this_property": ["Our DFT code, r²SCAN single point with density of states (16 atoms, 225 k-points, 1,377-point k-mesh for the density of states, spin-polarised): 77 s on 16 vCPUs (AMD EPYC)."]}}